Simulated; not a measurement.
{"fragment": "BHF", "formula": "BHF", "face": "Ir(111)", "about": "Part of a network of reactions for the thermal atomic layer deposition of Ir on itself. The slab was cut from the crystal at rev-vdW-DF2's lattice (a = 3.859 Å), and is 11.1 Å thick, with its lowest 67% of atoms held. In rev-vdW-DF2's tests of this slab with Cl, CO and an adatom, a finer k-mesh than the energies' moved an energy of adsorption by up to 0.02 eV (1.0%), a wider cell (where the site was the same) by 0.05 eV (2.3%), and more held layers by 0.06 eV (2.9%), where the percentages are of those energies' mean size.", "method": "Plane-wave PAW DFT. rev-vdW-DF2 made the structures and vibrations, from starts that learned potentials proposed, and r²SCAN+rVV10, optB88-vdW and RPBE are single points on those structures. optB88-vdW is close kin to rev-vdW-DF2, so their agreement shows little, and RPBE has no dispersion, so it binds large fragments too weakly. A star marks what is adsorbed. Each fragment is alone in its cell on a clean face, where a film that grows is crowded and rough. Energies are electronic, with no zero-point energy unless they say so. The slab is Ir96, with its lowest 64 atoms held, in a cell of 1.03 nm² by 27.5 Å, with a dipole correction. Its k-mesh is 2×2 shifted for structures and 3×3 shifted for energies, which are extrapolated from a Gaussian smearing of 0.2 eV. Each energy had a search for lower electronic states. rev-vdW-DF2's also tested for a magnet, and the other methods have spin only where it found one. Free molecules and solids were relaxed in rev-vdW-DF2 too, in cells and meshes of their own, and each method has one cutoff for them and the slab. Atoms count as bonded within 1.22 times the sum of their covalent radii plus 0.1 Å, and hollows of different stacking aren't told apart. Wavenumbers are with the slab held still, so by the reduced mass the stretch of a bond to one of its atoms is too low, by up to about half where that atom is much the lighter.", "search": "The learned potential PET-MAD relaxed 40 starts, which were made by docking it at random sites. It then tried 16 changes to the lowest. Another learned potential relaxed 96 more starts. DFT relaxed 2 of the proposed structures.", "known_errors": ["Against 9 binding energies of H, O and small molecules on Ru, Rh and Ir, derived from measurements, the mean absolute error was 0.33 eV (29% of the mean size) in rev-vdW-DF2, 0.49 (43%) in r²SCAN+rVV10, 0.33 (29%) in optB88-vdW and 0.29 (25%) in RPBE. In rev-vdW-DF2, all of them were too strong. RPBE's error is mostly that of NH₃ and two alkanes, which it binds too weakly or not at all. In rev-vdW-DF2, 7 differences between them of over 0.2 eV (0.61 on average) were 25% off, and 100% had the right sign. So rev-vdW-DF2 missed our pass mark (0.2 eV and 25%, with differences under 50% off and 85% right in sign). Trends between faces are barely tested. No measured case had a halogen, a precursor or a large ligand, or was on Mo or a compound.", "A random 75 early fragments were searched again, about three times as hard and from another seed. In rev-vdW-DF2 that found a state over 0.1 eV lower (3% of a mean formation energy) in 6 of them, by at most 0.8 eV. The larger ones among them had had about 50 to 65 starts on PET-MAD, where later ones have 112."], "first_starts_that_became_something_else_on_PET-MAD": {"BF* + H*": 29}, "formation_energy_eV": {"reaction": "BH3(g) + HF(g) → BHF* + 1.5 H2(g)", "rev-vdW-DF2": -2.44, "r²SCAN+rVV10": -2.6, "optB88-vdW": -2.46, "RPBE": -1.93, "range": "0.67 eV, 28% of their mean size (0.16 eV without RPBE)", "signs": "agree"}, "in_rev-vdW-DF2": {"bonded": "B to 1 Ir", "bonds_to_the_slab_Å": {"B1–Ir(s)": [2.06]}, "own_bonds_Å": {"B1–H2": 1.21, "B1–F3": 1.33}, "bader_charge_e": 0.18, "bader_charges_e": {"B1": 1.57, "H2": -0.56, "F3": -0.83}, "work_function_eV": {"clean": 5.75, "with_it": 5.84}, "d_band_centre_of_the_bonded_atoms_when_clean_eV": -2.13, "largest_move_of_a_slab_atom_Å": 0.14, "wavenumbers_cm-1": "32 58 85 238 509 720 1022 1170 2477", "structure_Å": "B1 0.00 0.00 2.20; H2 -0.38 0.93 2.87; F3 0.47 -1.06 2.87; Ir(s) -0.10 0.09 0.14"}, "run_times": ["a search for a fragment's poses with the learned potential PET-MAD (99 atoms): 222 s on 16 vCPUs (Intel Xeon).", "relaxations with a learned potential, and not DFT (99 atoms): 9 s on one shared H100.", "rev-vdW-DF2 relaxation of a slab, 3 runs (96 to 99 atoms): 58 to 958 s each on 16 vCPUs (AMD EPYC, Intel Xeon).", "rev-vdW-DF2 single point on a slab, with a search for lower electronic states, 3 runs (96 to 99 atoms): 30 to 953 s each on 16 vCPUs (AMD EPYC, Intel Xeon).", "r²SCAN+rVV10 single point on a slab, with a search for lower electronic states, 2 runs (96 to 99 atoms): 206 to 334 s each on 16 vCPUs (AMD EPYC).", "optB88-vdW single point on a slab, with a search for lower electronic states, 2 runs (96 to 99 atoms): 52 to 123 s each on 16 vCPUs (AMD EPYC).", "RPBE single point on a slab, with a search for lower electronic states, 2 runs (96 to 99 atoms): 39 to 181 s each on 16 vCPUs (AMD EPYC, Intel Xeon).", "rev-vdW-DF2 force constants of an adsorbate by finite differences in the DFT code (99 atoms): 416 s on 16 vCPUs (AMD EPYC)."]}